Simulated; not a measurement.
{"formula": "Y3AgAl3Si2", "space_group": "P-62m", "property": "electric field gradients and quadrupole couplings", "method": {"name": "r²SCAN", "program": "dft", "known_error": "In our tests on 74 crystals, 83 quadrupole couplings of various elements lay typically 10% from the measured ones, and within 25% four times in five, though small ones can be far off."}, "notes": ["The gradients are for atoms at rest. Vzz is the tensor's principal value of largest size. A coupling is the size of eQVzz/h, for the isotope's tabulated quadrupole moment Q (Stone, IAEA, INDC(NDS)-0833, 2021)."], "caution": "Some of these results are doubtful; see the notes after them.", "values": {"sites": {"Y": {"Vzz_1e21_V_per_m2": 2.24, "asymmetry": 0.46}, "Ag": {"Vzz_1e21_V_per_m2": -3.74, "asymmetry": 0.0}, "Al": {"Vzz_1e21_V_per_m2": -0.75, "asymmetry": 0.76, "Vzz_axis": "along c", "isotope": "27Al", "quadrupole_coupling_size_MHz": 2.67, "highest_NQR_line_MHz": 0.734}, "Si": {"Vzz_1e21_V_per_m2": -3.58, "asymmetry": 0.0}}}, "structure": {"cell": {"a": 6.956, "c": 4.272}, "sites": [["Y", "3f", 0.4168, 0, 0], ["Ag", "1a", 0, 0, 0], ["Al", "3g", 0.7566, 0, 0.5], ["Si", "2d", "1/3", "2/3", 0.5]], "relaxed_in": "r²SCAN", "starting_structure": "a calculated one from the Alexandria database"}, "ground_state": {"method": "r²SCAN", "program": "dft", "energy_above_hull_meV_per_atom": 10, "magnetic_order": "none"}, "notes_on_the_results": {"notes": ["By Löwdin's projections, Al's p orbital along the axis of Vzz holds 0.90 electrons, and the two across it 0.74 each on average. These counts move charge from anions to cations, so they compare only between sites with like neighbours, and to about 0.03 electron. In our tests an imbalance of under 0.2 electron followed the gradient poorly.", "At Y, Ag and Si, a coarser mesh of k-points may change the gradient by up to a quarter, or by 0.04 × 10²¹ V/m² where it is small."]}, "run_times": {"this_property": ["r²SCAN single point with electric field gradients (9 atoms, 2,736 k-points): 13 s on 16 vCPUs (AMD EPYC).", "r²SCAN single point with electric field gradients (9 atoms, 1,215 k-points): 20 s on 4 vCPUs (AMD EPYC).", "r²SCAN single point (9 atoms, 588 k-points): 14 s on 4 vCPUs (AMD EPYC).", "Together these used 5.7 vCPU-minutes."]}}